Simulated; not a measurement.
{"material": "amorphous Si₇₁P₂₉ oxide", "nominal_atomic_percent": {"O": 68.2, "P": 9.22, "Si": 22.58}, "how_its_cells_were_made": "The learned potential PET-MAD-S 1.6 cooled 6 melts of about 101 atoms (starting temperature 4200 to 4500 K) at 92 to 99 K/ps, with its pressure corrected to DFT's, to 45% of their starting temperature, and then to 300 K in a few ps. VASP, in r²SCAN+rVV10 without spin, then relaxed each glass's atoms and volume at 0 K. Springs kept the hot anions from pairing. So fast a quench leaves more disorder than a real glass has, and the composition may really crystallise or unmix.", "cell": "Number 3 of 6. One cell's values scatter about the glass's.", "atoms_in_the_cell": {"O": 69, "P": 10, "Si": 22}, "structure": {"method": "A learned potential's quench, last relaxed in r²SCAN+rVV10 by our DFT code.", "cubic_cell_side_angstrom": 11.222, "positions_angstrom": {"O": [[9.86, 10.84, 10.06], [3.58, 2.19, 8.84], [9.91, 3.79, 4.33], [8.31, 1.73, 1.12], [6.54, 4.64, 3.61], [3.84, 1.64, 6.27], [7.23, 9.15, 5.35], [1.33, 2.62, 11.18], [8.17, 8.94, 2.92], [9.68, 8.57, 6.49], [8.97, 1.85, 5.84], [1.55, 2.55, 7.09], [3.77, 10.73, 9.95], [7.8, 4.22, 5.88], [5.95, 1.18, 9.54], [11.19, 10.37, 7.84], [5.38, 6.14, 8.18], [3.05, 6.71, 0.27], [3.72, 3.66, 2.22], [7.95, 2.36, 8.59], [1.14, 5.21, 11.16], [9.9, 7.13, 2.33], [4.67, 2.64, 0.08], [10.32, 1.37, 3.81], [7.95, 9.26, 10.78], [10.29, 3.1, 1.99], [11.2, 0.71, 1.02], [5.38, 5.45, 5.73], [1.08, 0.47, 9.94], [5.7, 9.17, 3.41], [0.58, 3.94, 9.02], [3.17, 6.69, 6.94], [5.89, 2.29, 2.13], [7.02, 7.04, 9.93], [0.98, 7.48, 1.66], [2.32, 9.26, 0.31], [10.62, 1.65, 8.38], [3.69, 4.15, 7.14], [11.04, 9.4, 2.84], [7.32, 6.55, 2.29], [5.84, 8.27, 0.81], [1.03, 3.02, 3.63], [0.88, 8.01, 7.43], [7.56, 7.28, 7.22], [6.18, 1.66, 7.12], [7.75, 3.63, 10.9], [7.71, 11.07, 8.18], [7.89, 1.99, 3.67], [1.88, 6.62, 9.31], [8.52, 6.99, 4.7], [3.22, 8.72, 8.65], [5.79, 3.7, 9.18], [8.55, 10.93, 4.53], [10.11, 3.67, 10.93], [5.67, 0.35, 4.96], [9.99, 8.42, 9.12], [6.97, 11.08, 2.58], [4.51, 10.4, 1.3], [3.62, 8.14, 2.29], [5.6, 2.87, 5.14], [4.69, 10.51, 7.61], [7.86, 5.05, 8.57], [10.39, 8.69, 0.44], [8.3, 4.35, 1.91], [3.38, 4.7, 10.01], [5.53, 9.08, 9.53], [2.52, 0.67, 0.69], [5.85, 4.67, 1.26], [10.32, 3.8, 6.92]], "P": [[10.88, 8.32, 1.89], [4.35, 9.8, 8.82], [2.44, 5.73, 10.45], [7.01, 5.05, 2.23], [4.9, 3.29, 1.47], [10.84, 2.88, 3.38], [8.93, 1.14, 4.46], [1.1, 1.09, 0.18], [7.02, 1.1, 8.37], [5.32, 1.48, 5.82]], "Si": [[2.47, 7.91, 1.2], [2.3, 7.53, 8.01], [8.51, 7.42, 3.14], [10.71, 8.82, 7.7], [6.34, 4.3, 5.18], [0.43, 3.84, 10.62], [9.24, 3.5, 5.79], [6.58, 8.43, 10.61], [3.29, 10.55, 0.27], [6.96, 6.41, 8.43], [8.97, 3.22, 0.81], [4.99, 9.0, 2.01], [3.13, 2.66, 7.35], [0.16, 2.96, 7.83], [8.22, 8.05, 5.96], [7.41, 3.73, 9.37], [9.52, 9.3, 10.41], [10.94, 0.21, 9.03], [4.9, 2.48, 9.71], [7.24, 1.37, 2.26], [4.38, 5.6, 7.03], [7.16, 9.9, 3.83]]}}, "density": {"method": "The volume that VASP's r²SCAN+rVV10 gave after the learned potential's quench.", "known_error": "It was 4% from the measured density (root mean square) in 45 oxide glasses and dense films.", "g_per_cm3": 2.39}, "thermal_conductivity": {"method": "Calculated by the harmonic theory of Allen and Feldman, in r²SCAN+rVV10 without spin, by our plane-wave PAW DFT code. That relaxed the cell's atoms again at its volume, to 0.003 eV/Å, and found its force constants by perturbation theory, at 500 eV and Γ. They were interpolated to 4×4×4 wavevectors, with the long-ranged forces of the Born charges. A mode's diffusivity sums its couplings to the others by the heat flux, and we gave that sum's delta function a Gaussian's standard deviation of 1.5 meV, which is four spacings of the lower half of the modes. The modes have Bose–Einstein statistics, and the structure is frozen at every temperature. Anharmonicity, the long free paths of sound waves, any electrons' heat and a film's interfaces are left out.", "known_error": "It usually reads low, and it failed its check on films. For about 55 bulk oxide glasses at room temperature, it gave a median 0.8 of the measured value, and 0.65 to 1.1 for eight in ten. About a quarter of those were measured as diffusivities, which we multiplied by our own heat capacities. For 19 oxide and nitride films the median was 0.8 too, but that range was 0.5 to 1.6, and it predicted the changes between one laboratory's films no better than assuming none. In–Zn and In–Ga–Zn oxides read 0.45 to 0.75, and no oxide of Hf or Zr could be checked. Other temperatures are nearly unchecked, and the cold values can be much lower still, as Si₃N₄'s was at 100 K.", "at_300_k_w_per_m_k": 0.711, "along_x_y_and_z_at_300_k_w_per_m_k": [0.789, 0.637, 0.707], "by_temperature_w_per_m_k": {"100 K": 0.347, "150 K": 0.482, "200 K": 0.58, "250 K": 0.654, "300 K": 0.711, "400 K": 0.792, "500 K": 0.844, "600 K": 0.879}}, "dielectric_response": {"method": "Perturbation theory in r²SCAN+rVV10 by our DFT code, on a shifted 2×2×2 mesh, with the ions' part from the harmonic modes at Γ. One soft mode can dominate that part in a cell.", "known_error": "These weren't themselves checked against measurements. In 356 oxide cells both constants were a median 2% above those of a method in VASP, whose static constant erred by about 25% against measured oxides. That one was 1.6 to 1.8 times too high for five of nine films with much La or Zr, and only 0.4 to 0.6 of the four highest measured constants, those of Nb₂O₅, SrTa₂O₆, LaLuO₃ and a bismuth borate.", "electronic_dielectric_constant": 2.24, "static_dielectric_constant": 4.13, "mean_born_charges_e": {"O": -1.55, "P": 3.41, "Si": 3.31}}, "run_times": ["r²SCAN+rVV10 relaxation, perturbation theory with a field and Allen–Feldman sums in our DFT code (101 atoms): 424 s on 16 vCPUs (AMD EPYC)."]}